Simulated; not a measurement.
{"formula": "Hf2TiS6", "space_group": "C2/m", "property": "point defect", "of": {"defect": "Al on Ti's site"}, "method": {"name": "r²SCAN+rVV10 supercell at one k-point, searched from several starting structures in PBEsol, corrected for its size, and set against HSE06's band edges", "program": "VASP 6.6.1, with our DFT code for the band edges and the permittivity, and pydefect 0.10.1 for the correction", "known_error": "Twenty-four acceptors' levels were 0.26 eV from measured ones on average, and mostly too deep; formation energies were 0.5 eV off for Schottky and Frenkel pairs, nearly all in halides, and a like calculation of neutral oxygen vacancies was 0.8 eV off."}, "notes": ["Charges from +1 to −1 were calculated, in a supercell of 54 atoms whose images lie 10.7 Å apart. There, at one mean-value k-point, away from Γ, VASP relaxed ten defect structures with PBEsol, and then, with r²SCAN+rVV10, the best at each charge that the defect held. A relaxation stops, often at its first step in the second functional, once it is predicted to gain under 4 meV more in the first or 8 meV in the second, and that gain is counted. One that runs out of steps may have up to 50 meV left. The size correction (after Kumagai and Oba) uses a static permittivity of 6 to over 200 by axis.", "Only the nearest neighbours are listed, so longer bonds may be left out."], "caution": "The crystal's structure or ground state is in some doubt; see the notes after the results.", "values": {"host_band_gap_eV": 1.31, "stable_charges": [0, -1], "transition_levels": [{"charges": "0/-1", "above_valence_band_eV": 0.0, "below_conduction_band_eV": 1.3, "kind": "shallow acceptor"}], "formation_energy_with_fermi_level_at_valence_band_top_eV": {"+1": 1.52, "0": 1.25, "-1": 1.26}, "formation_energy_with_fermi_level_in_mid_gap_eV": 0.6, "growth_for_these_energies": {"favours_the_defect": "most", "chemical_potentials_from_elements_at_0_K_eV": {"Al": -2.92, "Ti": -4.24}, "in_equilibrium_with": ["the phases into which the crystal would decompose, in its place", "solid HfS₂ from the Materials Project", "solid TiS₂ from the Materials Project", "solid Al₂S₃ from the Materials Project", "solid HfS₃ from the Materials Project"]}}, "structure": {"cell": {"a": 13.21, "b": 3.564, "c": 8.495, "beta": 105.65}, "sites": [["Hf", "4i", 0.3342, 0, 0.6719], ["Ti", "2a", 0, 0, 0], ["S", "4i", 0.0262, 0, 0.2949], ["S", "4i", 0.306, 0, 0.3623], ["S", "4i", 0.3689, 0, 0.9778]], "relaxed_in": "r²SCAN+rVV10", "starting_structure": "a calculated one from the Alexandria database"}, "ground_state": {"method": "r²SCAN+rVV10", "program": "our DFT code", "energy_above_hull_meV_per_atom": 14, "magnetic_order": "none"}, "notes_on_the_results": {"notes": ["Aligned by the mean electrostatic potential, HSE06's valence-band top lies 0.28 eV below r²SCAN+rVV10's, and its conduction-band bottom 0.31 eV above r²SCAN+rVV10's, whose gap is 0.71 eV with the supercell's settings. These values leave out spin–orbit coupling, which hardly changes the ground state's gap. Unless it is said below, a deep level stays put while those edges move, so its depth changes by that edge's shift.", "The level (0/−1) is shallow: no deeper state of its hole was found by a search that began in PBEsol, and a hydrogen-like model with a calculated band mass of 0.72 free-electron masses binds it by under 0.01 eV. No positive state was found to be stable in the gap (though the crossing (+1/−1) lies only 0.13 eV inside the valence band).", "At a charge of −1, it has 6 S at 2.41 to 2.46 Å, where Ti had 6 S at 2.45 Å.", "At a charge of +1 it or the atoms near it can rearrange, but the best such structure that was found misses being stable by 0.27 eV where it comes nearest: it has 4 S at 2.24 to 2.29 Å, where Ti had 6 S at 2.45 Å (of which 2 S are now 3.08 to 3.39 Å away), and lies 0.8 Å off the site, and one S atom has moved 1.2 Å towards the defect's site, and two S have formed a bond of 2.10 Å.", "These energies put the crystal 14 meV per atom above its competing phases of other formulas, which is within the functional's error, so it is taken as level with them, which narrows the chemical potentials' range or fixes them.", "With the Fermi level less than 0.05 eV below the conduction-band bottom its energy is below zero, so it would form until it had pushed the Fermi level back.", "The remaining notes are on the crystal's structure and ground state.", "At its size, the gap in r²SCAN+rVV10 is typically 20 to 40% too narrow, by our tests, and can be under half the real one."]}, "run_times": {"this_property": ["Our DFT code, r²SCAN single point, 2 runs (9 atoms): 7 s (60 k-points) and 16 s (225 k-points) on 4 vCPUs (AMD EPYC).", "Our DFT code, r²SCAN single point with band energies (9 atoms, 120 k-points, bands at 206 k-points): 10 s on 16 vCPUs (AMD EPYC).", "Our DFT code, r²SCAN single point with band energies (9 atoms, 120 k-points, bands at 52 k-points): 15 s on 4 vCPUs (AMD EPYC).", "Our DFT code, HSE06 single point with band energies (9 atoms, 96 k-points, bands at 8 k-points): 60 min on 16 vCPUs (AMD EPYC).", "Our DFT code, r²SCAN single point with band energies (9 atoms, 135 k-points, bands at 4 k-points): 9 s on 4 vCPUs (AMD EPYC).", "Our DFT code, r²SCAN DFPT Γ-point phonons, permittivity and Born charges with their ground state (9 atoms, 225 k-points, further k-points of its own for the field's response): 67 s on 16 vCPUs (AMD EPYC).", "Our DFT code, r²SCAN DFPT Γ-point phonons with their ground state (9 atoms, 960 k-points): 1.7 min on 16 vCPUs (AMD EPYC).", "pydefect, finite-size charge corrections, 16 runs: 2 to 5 s each on 4 vCPUs, summing to 51 s.", "Its runs, timed or not, include those on the perfect crystal, and any on an element, but not those behind its hull of competing phases."]}}